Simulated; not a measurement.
{"formula": "CaF2", "space_group": "Fm-3m", "property": "point defect", "of": {"defect": "Mg on Ca's site"}, "method": {"name": "HSE06 supercell at one k-point, with the atoms relaxed from where r²SCAN left them after a search in PBEsol, and corrected for its size, with r²SCAN's changes of energy in a larger supercell of 117 atoms", "program": "VASP 6.6.1, with our DFT code for the band gap and the permittivities, and pydefect 0.10.1 for the correction", "known_error": "This sort of defect wasn't checked systematically, but donors' levels deeper than 0.1 eV were 0.3 eV from measured ones on average, and anion vacancies' 0.5 eV; those tests had no larger supercell and no relaxation in the hybrid."}, "notes": ["The remaining notes are on the crystal's structure and ground state.", "The gap of a halide in r²SCAN is typically 25 to 35% too narrow, by our tests."], "caution": "Some of these results are doubtful; see the notes after them.", "values": {"host_band_gap_eV": 9.45, "stable_charges": null, "transition_levels": [{"charges": "+1/0", "above_valence_band_eV": null, "below_conduction_band_eV": null}, {"charges": "0/-2", "above_valence_band_eV": 9.27, "below_conduction_band_eV": 0.17}]}, "structure": {"cell": {"a": 5.44}, "sites": [["Ca", "4a", 0, 0, 0], ["F", "8c", 0.25, 0.25, 0.25]], "relaxed_in": "r²SCAN", "starting_structure": "a measured one from the Crystallography Open Database"}, "ground_state": {"method": "r²SCAN", "program": "our DFT code", "energy_above_hull_meV_per_atom": 0, "magnetic_order": "none"}, "notes_on_the_results": {"notes": ["Charges from +2 to −2 were calculated, in a supercell of 60 atoms whose images lie 10.2 Å apart. There, at one mean-value k-point, away from Γ, VASP relaxed 17 defect structures with PBEsol, and then, with r²SCAN, the best at each charge that the defect held. A relaxation stops, often at its first step in the second functional, once it is predicted to gain under 4 meV more in the first or 8 meV in the second, and that gain is counted. One that runs out of steps may have up to 50 meV left. The size correction (after Kumagai and Oba) uses a static permittivity of 7.2.", "VASP then relaxed the perfect cell and five of the defect's structures in HSE06, on the same lattice. The perfect cell's atoms hardly moved. The valence-band top is the perfect cell's highest level, moved by r²SCAN's step from its k-point to the true top, and the gap of 9.4 eV is HSE06's by our DFT code.", "The study in r²SCAN has these doubts. At a charge of +1, but for the move of the valence-band top to HSE06's, holes are bound hardly more deeply than in the perfect crystal, if at all, and may lie on the host. So that charge isn't counted. Whether a charge more positive than 0 is stable isn't known, since that turns on an energy that this method can't give. The hybrid started only from its structures, so a level beside a charge of +1 isn't settled here either.", "With r²SCAN, VASP also relaxed the states that are stable or nearly so in a larger supercell, of 117 atoms whose images lie 12.8 Å apart, and corrected them likewise. That changed their energies by +0.10 eV at +2, +0.03 eV at +1, 0.00 eV at 0, −0.02 eV at −1 and +0.15 eV at −2. HSE06 wasn't run in that cell, and its energies at those charges are given the same changes.", "As the Fermi level rises through the gap, the defect's charge seems to go from +1 to 0, then −2. (+1/0) isn't settled, and came out 0.87 eV above the valence-band top and 8.58 eV below the conduction-band bottom. (0/−2) lies 9.27 eV above the valence-band top and 0.17 eV below the conduction-band bottom. It takes more than one electron at once (negative U), and there the charge −1 lies 0.52 eV higher.", "Counting from the valence-band top, the study from r²SCAN's energies, in the same gap, has (+1/0) at 0.94 eV; (0/−2) at 9.23 eV. Not all of that study's levels are settled.", "At a charge of 0, it has 8 F at 2.09 to 2.47 Å, where Ca had 8 F at 2.36 Å. At a charge of +1, with one unpaired electron and 96% of the atoms' spin on two F, it has 7 F at 2.03 to 2.25 Å, where Ca had 8 F at 2.36 Å, and lies 0.3 Å off the site, and one F atom has moved 1.0 Å towards the defect's site. At a charge of −2, it has 3 F at 2.11 to 2.15 Å, where Ca had 8 F at 2.36 Å, and lies 0.5 Å off the site, and one F atom has moved 2.0 Å away from the defect's site.", "At a charge of +2 it can rearrange, but the best such structure that was found misses being stable by 0.29 eV where it comes nearest: it has 7 F at 1.96 to 2.44 Å, where Ca had 8 F at 2.36 Å, and lies 0.5 Å off the site, and one F atom has moved 1.5 Å off its site.", "The defect's own relaxation in HSE06 gained 0.15 eV at +2, 0.08 eV at +1, 0.00 eV at 0, 0.02 eV at −1 and 0.02 eV at −2.", "The following capture's numbers are only for information, and aren't settled, since its level isn't. At a charge of +1 the defect can capture an electron from the conduction-band bottom, which frees 8.58 eV. The atoms then move, by 6.4 amu^½ Å in mass-weighted distance, and give 3.25 eV to phonons, so the emission peaks at 5.33 eV. Of that relaxation, 0.65 eV is the correction for the cell's size, mostly for the ions' polarisation beyond it. The motion and its forces are only those within the cell. By the forces that set off that motion, the phonons' mean energy is 58 meV, and so the Huang–Rhys factor is 56. That makes the band 1.02 eV wide at half its height in the cold, and 1.14 eV at 300 K. The two states' parabolas cross 2.2 eV up, which is the classical barrier to capture without light. Any error in HSE06's gap passes into these energies.", "That near the conduction-band bottom, and at so high a charge, (0/−2) may not lie in the gap at all, given the error of the correction for the cell's size.", "An electron that might trap itself beside it wasn't sought. This Mg has its usual valence at a charge of 0, so at −2 the last electrons may be trapped on the host's atoms beside it. Places off the site weren't searched at a charge of 0, and so small an ion may lie lower at one. Only the nearest neighbours are listed, so longer bonds may be left out.", "HSE06 often makes so wide a gap too narrow, by a few tenths of an eV or, in the widest, by over 2 eV, so levels may lie further from one edge or both than is given, and one just inside the true gap may be missed.", "The remaining notes are on the crystal's structure and ground state.", "Only estimates put some other structures of this formula higher, so one may still be lower. They rest partly on a stored DFT result in our DFT code's r²SCAN+rVV10, shifted by a fit to the scale of our DFT code's r²SCAN, and partly on a structure that a learned potential relaxed, and DFT didn't."]}, "run_times": {"this_property": ["Our DFT code, r²SCAN single point (3 atoms, 6×6×6 k-mesh): 3 s on 4 vCPUs (AMD EPYC).", "Our DFT code, HSE06 single point with band energies (3 atoms, 5×5×5 k-mesh, bands at 3 k-points): 5 s on 16 vCPUs (AMD EPYC).", "Our DFT code, r²SCAN single point with band energies (3 atoms, 432 k-points, bands at 4 k-points): 3 s on 4 vCPUs (AMD EPYC).", "Our DFT code, r²SCAN DFPT Γ-point phonons, permittivity and Born charges with their ground state (3 atoms, 6×6×6 k-mesh, 6×6×6 k-mesh for the density and further k-points of its own for the field's response): 6 s on 4 vCPUs (AMD EPYC).", "pydefect, finite-size charge corrections, 27 runs: 2 to 3 s each on 4 vCPUs, summing to 59 s.", "Its runs, timed or not, include those on the perfect crystal, and the semilocal search for the defect's structures."]}}